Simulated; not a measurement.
{"formula": "GeSi", "space_group": "P6_3mc", "property": "Seebeck coefficient against doping and temperature", "of": {"carriers": "electrons"}, "method": {"name": "Boltzmann equation at a constant relaxation time, on r²SCAN's bands with spin–orbit coupling", "program": "The DFT code and BoltzTraP2 26.3.1", "known_error": "In our tests on 18 doped crystals with gaps under 1 eV in r²SCAN, it missed 76 measured coefficients by 24 μV/K in the median, and nine in ten by under 100."}, "notes": ["Each mass is that of one parabolic band with as many electrons and the same conductivity or Seebeck coefficient. Those are of the electrons alone, and count the undoped crystal's own among them.", "The values without an axis are for grains of all orientations side by side.", "While one sign of carrier conducts, the coefficient depends on how the relaxation time changes with energy, and not on its length. The second set of values has scattering in proportion to the density of states, which in doped crystals missed measurements by more, nearly always falling short, and sometimes had the wrong sign.", "The highest power factor is sought among the dopings of 10¹⁷ to 10²¹ per cm³ that give the coefficient the carriers' own sign, and leave the Fermi level within 0.5 eV of the gap.", "Doping only moves the Fermi level in the static crystal's bands, which is crude at 10²¹ per cm³. Phonon drag and polarons are left out, and whether the crystal can be so doped or so heated isn't calculated."], "caution": "Some of these results are doubtful; see the notes after them.", "values": {"net_doping_per_cm3": [1e+18, 1e+19, 1e+20, 1e+21], "seebeck_coefficient_microvolt_per_K": {"300 K": [-602, -405, -217, -68], "600 K": [-660, -494, -298, -117], "900 K": [-272, -490, -341, -152]}, "seebeck_coefficient_with_scattering_by_density_of_states_microvolt_per_K": {"300 K": [-521, -327, -157, -60], "600 K": [-329, -440, -255, -101], "900 K": [239, -183, -304, -132]}, "seebeck_coefficient_by_axis_microvolt_per_K": {"a": {"300 K": [-599, -402, -216, -71], "600 K": [-663, -496, -300, -120], "900 K": [-291, -495, -344, -154]}, "c": {"300 K": [-615, -416, -220, -60], "600 K": [-650, -488, -291, -106], "900 K": [-207, -470, -331, -143]}}, "conductivity_over_relaxation_time_1e18_per_ohm_m_s": {"300 K": [0.1, 1.0, 10, 94], "600 K": [0.1, 0.97, 9.7, 91], "900 K": [0.42, 1.0, 9.3, 89]}, "conductivity_over_relaxation_time_by_axis_1e18_per_ohm_m_s": {"a": {"300 K": [0.12, 1.2, 12, 110], "600 K": [0.12, 1.2, 11, 110], "900 K": [0.49, 1.2, 11, 110]}, "c": {"300 K": [0.065, 0.65, 6.7, 58], "600 K": [0.065, 0.62, 6.1, 54], "900 K": [0.28, 0.63, 5.6, 51]}}, "undoped_seebeck_coefficient_microvolt_per_K": {"300 K": -246, "600 K": -222, "900 K": -186}, "undoped_seebeck_coefficient_with_scattering_by_density_of_states_microvolt_per_K": {"300 K": 886, "600 K": 419, "900 K": 267}, "undoped_seebeck_coefficient_by_axis_microvolt_per_K": {"a": {"300 K": -242, "600 K": -238, "900 K": -206}, "c": {"300 K": -263, "600 K": -166, "900 K": -115}}, "undoped_conductivity_over_relaxation_time_1e18_per_ohm_m_s": {"300 K": 2.5e-05, "600 K": 0.029, "900 K": 0.4}, "undoped_conductivity_over_relaxation_time_by_axis_1e18_per_ohm_m_s": {"a": {"300 K": 3e-05, "600 K": 0.034, "900 K": 0.47}, "c": {"300 K": 1.6e-05, "600 K": 0.019, "900 K": 0.27}}, "undoped_carriers_of_each_sign_per_cm3": {"300 K": 130000000000000.0, "600 K": 1.7e+17, "900 K": 2.5e+18}, "fermi_level_above_the_conduction_band_bottom_eV": {"300 K": [-0.11, -0.04, 0.02, 0.15], "600 K": [-0.28, -0.16, -0.03, 0.14], "900 K": [-0.38, -0.29, -0.11, 0.12]}, "conductivity_mass_in_electron_masses": {"300 K": [0.27, 0.27, 0.28, 0.3], "600 K": [0.29, 0.29, 0.29, 0.31], "900 K": [0.3, 0.3, 0.3, 0.32]}, "seebeck_mass_in_electron_masses": {"300 K": [2.3, 2.3, 2.4, 2.3], "600 K": [2.3, 2.3, 2.3, 2.2], "900 K": [2.2, 2.2, 2.2, 2.1]}, "highest_power_factor_over_relaxation_time_1e10_W_per_m_K2_s": {"300 K": 58, "600 K": 130, "900 K": 200}, "doping_at_that_power_factor_per_cm3": {"300 K": 3e+20, "600 K": 6e+20, "900 K": 9e+20}, "seebeck_coefficient_at_that_power_factor_microvolt_per_K": {"300 K": -133, "600 K": -156, "900 K": -164}, "gap_of_these_bands_eV": 0.6}, "structure": {"cell": {"a": 3.905, "c": 6.454}, "sites": [["Ge", "2b", "1/3", "2/3", 0], ["Si", "2b", "1/3", "2/3", 0.374]], "relaxed_in": "r²SCAN", "starting_structure": "a calculated one from the Materials Project"}, "ground_state": {"method": "r²SCAN", "program": "dft", "energy_above_hull_meV_per_atom": 28, "magnetic_order": "none"}, "notes_on_the_results": {"notes": ["The undoped crystal's own electrons and holes change the coefficient by 10 μV/K or more up to 10¹⁸ per cm³ at 600 K and up to 10¹⁹ at 900 K, and the second set's often at heavier doping and lower temperature too. Those values hang on the gap, and on giving electrons and holes the same relaxation time. r²SCAN usually makes a gap too narrow. HSE06 gives these bands a gap of 0.91 eV.", "The bands have a gap of 0.60 eV, against a gap of 0.66 eV without spin–orbit coupling.", "Within 0.3 eV of their bottom, the conduction bands have minima at M (3 valleys), at a point near k = (0.41, 0, 0.35) (12 valleys, 0.02 eV higher), at Γ (one valley, 0.12 eV higher), at L (3 valleys, in one spin–orbit branch, 0.27 eV higher) and further off at other points. Here k is in the reciprocal axes of the conventional cell. Valleys with a barrier of under 15 meV between them count as one. Where the coupling parts the spins, a valley that is named for a point may lie beside it. Where two bands cross, the interpolation can make the crossing look like a valley.", "The sums count the calculated bands' states within 1.2 eV of the band edges, with BoltzTraP2's limit on the Fermi function's argument (fd._FD_XMAX) set to 60. For the second set, our script finds the mean squared velocity at each energy in bins of 0.005 meV, on up to eight randomly shifted k-meshes.", "BoltzTraP2 interpolated the bands from 413 k-points that symmetry leaves distinct, and misses further points near the edges by about 1 meV. As a check, the sums were repeated with those further points in the interpolation, with other random shifts. That changes the given tables of Seebeck coefficients and conductivities by 2% or less, with a coefficient's size taken as at least 86 μV/K and at most 500.", "The undoped values hang on the gap, and the coefficient above all on the assumption that electrons and holes have the same relaxation time. At 300, 600 and 900 K the two sets disagree even in its sign, so the bands alone don't settle it. At 300 K they hold only for a perfect crystal, since a real one's defects can outnumber so few carriers.", "The remaining notes are on the crystal's structure and ground state.", "Another structure of this formula, one from the Materials Project in space group P2_1, lies 19 meV per atom below the crystal.", "At its size, the gap in r²SCAN is typically 20 to 40% too narrow, by our tests, and can be under half the real one."]}, "run_times": {"this_property": ["r²SCAN+SOC single point with band energies (4 atoms, 320 k-points, bands at 56 k-points): 15 s on 4 vCPUs (Intel Xeon).", "r²SCAN+SOC single point with band energies, 2 runs (4 atoms, 320 k-points): 10 s (bands at 245 k-points) and 12 s (bands at 148 k-points) on 16 vCPUs (AMD EPYC).", "BoltzTraP2, band interpolation and Boltzmann transport, 2 runs (4 atoms, 12 bands): 25 s (413 irreducible k-points) and 32 s (449 irreducible k-points) on 4 vCPUs (AMD EPYC).", "BoltzTraP2, band interpolation and search for valleys (4 atoms, 12 bands, 413 irreducible k-points): 5 s on 4 vCPUs (Intel Xeon).", "Together these used 11 vCPU-minutes."]}}